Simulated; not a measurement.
{"formula": "Ti5ZnIn2", "space_group": "I4/mmm", "property": "a calculation that gave no result", "of": {"calculation": "magnetocrystalline anisotropy", "settings": {"functional": "r2SCAN", "self-consistent": false}}, "method": {"name": "magnetocrystalline anisotropy, for the crystal as relaxed in r²SCAN", "program": "dft"}, "notes": ["The remaining notes are on the crystal's structure and ground state.", "r²SCAN can give a metal moments that are too large, or that the real one lacks, and can choose the wrong order."], "caution": "The crystal's structure or ground state is in some doubt; see the notes after the results.", "structure": {"cell": {"a": 4.082, "c": 17.103}, "sites": [["Ti", "2a", 0, 0, 0], ["Ti", "8g", 0, 0.5, 0.1173], ["Zn", "2b", 0, 0, 0.5], ["In", "4e", 0, 0, 0.2499]], "relaxed_in": "r²SCAN", "starting_structure": "a calculated one from the Alexandria database"}, "ground_state": {"method": "r²SCAN", "program": "dft", "energy_above_hull_meV_per_atom": 68, "magnetic_order": "antiferromagnetic", "kind_of_order_is_decided_in_this_method": false}, "notes_on_the_results": {"notes": ["The anisotropy is not settled, since the spins' response to spin–orbit coupling could not be solved.", "The remaining notes are on the crystal's structure and ground state.", "The magnetic order is undecided, since the lowest states are too close to rank with confidence."]}, "run_times": {"this_calculation": ["r²SCAN single point with force-theorem magnetic anisotropy, stopped by an error (16 atoms, 243 k-points, spin-polarised): 74 s on 16 vCPUs (AMD EPYC)."]}}